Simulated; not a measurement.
{"material": "amorphous Zn₇₁Sn₂₂In₇ oxide", "family": "amorphous oxide semiconductors", "design": {"base": "Zn", "second": "In", "second_percent": 7, "third": "Sn", "third_percent": 22, "fourth": null, "fourth_percent": 0}, "nominal_atomic_percent": {"In": 3.1, "O": 55.65, "Sn": 9.76, "Zn": 31.49}, "method": "One cell of this glass, which learned potentials quenched from the melt and DFT then relaxed. One cell's values scatter about the glass's. Springs kept the hot anions from pairing. So fast a quench leaves more disorder than a real glass has, and the composition may really crystallise or unmix. VASP then calculated the cells in r²SCAN+rVV10 at one k-point, without spin. A cell counts as relaxed if no force is over 0.15 eV/Å. A learned potential proposes how the ions follow a strain or a field, and directions in which it slides are pinned. That can leave one cell's modulus a fifth too high. The moduli are Voigt's averages, an upper bound. Neighbours are counted within 1.32 times the cation's usual distance to its three nearest anions, and their means are over the cations. The mean bond length averages each kind of bond's median. The formation energy is from the elements' crystals and molecules, whose runs had their own cutoff and k-meshes, with no correction. The electrons' responses are plain r²SCAN's. The spectrum is of independent electrons on a finer mesh, with the empty bands raised by HSE06's shift. Tauc's line is fitted where α is 30,000 to 200,000 per cm, and no gap is given where it ends well below the cells' lowest transitions. The index is at 633 nm, from ε∞ in a finite field, with that spectrum's dispersion.", "check_against_measurements": {"summary": "Against measurements on dense films and bulk glasses of oxides and oxynitrides, this method's mean error, and its root-mean-square error in a change, were: density 1% low and 5% (45 cases); Young's modulus 18% low and 21% (29 cases); index 1% high and 3% (34 cases); dielectric constant κ 3% low and 37% (76 cases); Tauc gap 13% low and 23% (31 cases, and 1 with no value). Over amorphous materials of all sorts, they were 1% high and 2% for 50 bond lengths, and 1% high and 13% for 53 coordination numbers. No formation energy or thermal conductivity was compared.", "properties": {"density": {"bar": "met", "least_change_taken_as_resolved": "12%"}, "Young's modulus": {"bar": "missed, with an error in a change of 21% (23% among films), against a bar of 11% and 64% for predicting no change", "least_change_taken_as_resolved": "26%"}, "refractive index": {"bar": "missed, with an error in a change of 4.1% among films, against a bar of 3.5% and 19% for predicting no change", "least_change_taken_as_resolved": "7%"}, "dielectric constant κ": {"bar": "missed, with an error in a change of 37% (45% among films), against a bar of 15% and 90% for predicting no change", "least_change_taken_as_resolved": "57%"}, "mean bond length": {"bar": "missed, with an error in a change of 2.7% among films, against a bar of 2% and 22% for predicting no change", "least_change_taken_as_resolved": "4%"}, "mean coordination number": {"bar": "missed, with an error in a change of 13% (15% among films), against a bar of 10% and 69% for predicting no change", "least_change_taken_as_resolved": "17%"}}}, "atoms_in_the_cell": {"In": 4, "O": 55, "Sn": 9, "Zn": 31}, "density_g_per_cm3": 6.025, "youngs_modulus_gpa": 111.995, "mean_coordination": 4.568, "mean_bond_length_angstrom": 2.018, "formation_energy_ev_per_atom": -1.64, "bulk_modulus_gpa": 112.743, "shear_modulus_gpa": 41.963, "failures": [], "structure_from_the_learned_potential": {"cubic_cell_side_angstrom": 10.714, "positions_angstrom": {"In": [[6.508, 3.369, 3.474], [3.974, 4.763, 9.173], [3.117, 0.624, 10.269], [6.046, 2.134, 8.082]], "O": [[9.305, 10.643, 6.345], [4.829, 1.147, 6.562], [10.409, 1.671, 4.513], [2.54, 5.529, 2.025], [8.392, 4.129, 3.697], [0.399, 3.937, 2.319], [5.118, 6.351, 7.929], [4.044, 0.248, 1.465], [1.284, 9.827, 2.598], [7.964, 5.26, 6.469], [4.962, 8.239, 2.475], [9.433, 7.513, 5.946], [10.5, 2.148, 7.612], [0.144, 7.628, 8.364], [6.474, 9.28, 5.596], [3.215, 2.956, 2.57], [9.455, 1.466, 1.918], [2.537, 0.947, 8.311], [4.06, 9.036, 7.632], [10.108, 10.434, 9.432], [2.024, 6.905, 6.188], [1.367, 1.688, 0.232], [5.348, 5.694, 10.603], [9.635, 9.112, 1.048], [5.486, 4.989, 2.589], [5.275, 0.899, 9.598], [7.457, 7.337, 1.247], [6.99, 1.344, 4.053], [7.177, 10.274, 0.978], [2.268, 3.903, 7.552], [9.951, 6.747, 3.229], [7.874, 2.191, 6.951], [6.846, 3.879, 9.044], [7.42, 7.241, 4.021], [4.434, 6.471, 4.873], [4.855, 3.516, 4.741], [10.403, 4.65, 5.494], [3.663, 3.156, 10.557], [8.86, 9.815, 3.67], [8.476, 4.57, 0.632], [4.812, 3.697, 7.472], [9.828, 5.078, 8.494], [6.447, 2.548, 1.407], [8.071, 7.405, 9.328], [2.361, 1.369, 5.557], [8.648, 1.894, 9.871], [2.667, 6.395, 9.289], [1.059, 4.149, 10.094], [2.311, 4.153, 4.85], [2.087, 9.365, 10.235], [4.035, 9.842, 4.687], [0.109, 6.749, 0.465], [5.157, 8.611, 10.12], [1.263, 9.81, 6.724], [7.47, 10.283, 8.678]], "Sn": [[3.483, 2.941, 6.133], [3.176, 10.536, 6.635], [8.862, 5.845, 4.737], [5.492, 8.051, 4.37], [0.723, 6.009, 9.413], [1.993, 3.524, 1.061], [8.666, 8.177, 2.547], [8.98, 0.806, 8.133], [3.724, 4.839, 3.539]], "Zn": [[1.392, 5.17, 6.322], [6.184, 7.047, 9.456], [7.862, 0.484, 2.504], [10.603, 0.287, 3.113], [0.814, 8.897, 0.935], [0.864, 9.466, 8.679], [8.582, 1.458, 5.194], [3.792, 7.087, 6.759], [6.506, 4.221, 0.332], [1.353, 2.591, 8.742], [8.98, 6.801, 7.749], [4.573, 2.179, 1.462], [8.401, 9.13, 5.545], [5.41, 9.548, 1.093], [0.668, 5.963, 2.206], [5.648, 6.632, 1.578], [8.421, 9.246, 10.181], [10.24, 1.029, 0.209], [8.768, 3.814, 9.567], [3.075, 10.188, 3.025], [0.578, 3.36, 4.188], [5.721, 0.293, 5.058], [6.331, 4.995, 7.319], [9.252, 3.435, 1.995], [8.824, 6.427, 0.193], [9.364, 3.751, 6.943], [3.41, 8.123, 9.523], [0.554, 8.025, 6.33], [0.482, 0.886, 6.146], [6.969, 1.187, 10.669], [5.632, 9.812, 8.611]]}}, "structure_relaxed_by_dft": {"cubic_cell_side_angstrom": 10.691, "positions_angstrom": {"In": [[6.493, 3.37, 3.48], [3.966, 4.75, 9.164], [3.114, 0.628, 10.245], [6.033, 2.132, 8.067]], "O": [[9.294, 10.619, 6.333], [4.822, 1.14, 6.559], [10.388, 1.67, 4.498], [2.542, 5.527, 2.02], [8.373, 4.13, 3.679], [0.405, 3.929, 2.314], [5.117, 6.348, 7.913], [4.031, 0.251, 1.464], [1.281, 9.779, 2.605], [7.938, 5.247, 6.442], [4.934, 8.237, 2.485], [9.414, 7.493, 5.92], [10.471, 2.149, 7.592], [0.148, 7.611, 8.335], [6.462, 9.26, 5.609], [3.214, 2.955, 2.58], [9.437, 1.459, 1.914], [2.532, 0.948, 8.287], [4.042, 9.012, 7.618], [10.09, 10.406, 9.402], [2.022, 6.895, 6.142], [1.365, 1.679, 0.236], [5.324, 5.68, 10.585], [9.619, 9.107, 1.045], [5.481, 4.985, 2.585], [5.262, 0.895, 9.578], [7.437, 7.321, 1.236], [6.967, 1.35, 4.044], [7.162, 10.242, 0.987], [2.249, 3.897, 7.544], [9.924, 6.744, 3.212], [7.849, 2.185, 6.929], [6.832, 3.874, 9.028], [7.393, 7.231, 4.01], [4.43, 6.445, 4.87], [4.849, 3.507, 4.742], [10.374, 4.644, 5.467], [3.658, 3.135, 10.541], [8.839, 9.806, 3.668], [8.464, 4.555, 0.623], [4.792, 3.695, 7.467], [9.814, 5.059, 8.462], [6.445, 2.544, 1.42], [8.061, 7.381, 9.302], [2.361, 1.373, 5.532], [8.623, 1.884, 9.848], [2.663, 6.379, 9.25], [1.054, 4.146, 10.086], [2.306, 4.158, 4.848], [2.092, 9.355, 10.216], [4.031, 9.811, 4.687], [0.122, 6.751, 0.463], [5.15, 8.594, 10.097], [1.265, 9.79, 6.695], [7.454, 10.249, 8.653]], "Sn": [[3.468, 2.943, 6.126], [3.171, 10.515, 6.612], [8.837, 5.839, 4.716], [5.477, 8.036, 4.378], [0.722, 5.998, 9.39], [1.99, 3.512, 1.066], [8.639, 8.177, 2.535], [8.957, 0.801, 8.114], [3.719, 4.839, 3.539]], "Zn": [[1.37, 5.165, 6.313], [6.179, 7.036, 9.442], [7.838, 0.498, 2.499], [10.578, 0.268, 3.11], [0.823, 8.85, 0.933], [0.871, 9.442, 8.657], [8.564, 1.452, 5.175], [3.777, 7.066, 6.757], [6.494, 4.215, 0.337], [1.33, 2.584, 8.74], [8.957, 6.782, 7.719], [4.57, 2.166, 1.48], [8.387, 9.114, 5.541], [5.39, 9.531, 1.087], [0.672, 5.962, 2.211], [5.622, 6.631, 1.573], [8.404, 9.219, 10.155], [10.218, 1.004, 0.212], [8.762, 3.799, 9.54], [3.077, 10.132, 3.014], [0.588, 3.35, 4.179], [5.716, 0.298, 5.055], [6.314, 4.982, 7.297], [9.24, 3.421, 1.989], [8.813, 6.408, 0.195], [9.342, 3.74, 6.916], [3.402, 8.108, 9.493], [0.55, 8.016, 6.307], [0.486, 0.89, 6.127], [6.948, 1.185, 10.662], [5.62, 9.786, 8.573]]}}, "run_times": ["melt and quench on the learned potential PET-MAD-S 1.6 (with VASP's single points, to correct its pressure), 6 runs (97 to 104 atoms): 2,219 to 4,641 s each on 16 vCPUs (AMD EPYC).", "r²SCAN+rVV10 relaxation in VASP, 6 runs (97 to 104 atoms): 564 to 4,989 s each on 16 vCPUs (AMD EPYC, Intel Xeon).", "r²SCAN response to a field in VASP, 4 runs (97 to 104 atoms): 1,890 to 6,787 s each on 16 vCPUs (AMD EPYC, Intel Xeon).", "r²SCAN+rVV10 force constants in VASP, 4 runs (97 to 104 atoms): 1,460 to 2,503 s each on 16 vCPUs (AMD EPYC, Intel Xeon).", "r²SCAN+rVV10 elastic constants in VASP, 6 runs (97 to 104 atoms): 1,731 to 9,981 s each on 16 vCPUs (AMD EPYC, Intel Xeon).", "HSE06 levels in VASP, 4 runs (97 to 104 atoms): 276 to 447 s each on 16 vCPUs (AMD EPYC, Intel Xeon).", "r²SCAN optical spectrum in VASP, 4 runs (97 to 104 atoms): 1,315 to 2,382 s each on 16 vCPUs (AMD EPYC, Intel Xeon)."]}